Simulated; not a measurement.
{"formula": "CaYNi2P2", "space_group": "P-3m1", "property": "Bader charges", "method": {"name": "r²SCAN, with Bader's analysis of the density", "program": "our DFT code", "known_error": "In our tests on over 100 crystals, our DFT code's and VASP's mean charges of an element differed by 0.01 e in the median, and by about 0.3 e at most, in perchlorates, where our DFT code's match a calculation with all the electrons."}, "notes": ["A Bader charge is not an oxidation state: in a salt it's usually smaller, and in an alloy it also counts how the atoms share the space.", "Our own script averages the atoms' charges, and gives any maximum of the density on a bond between two like atoms of a non-metal or metalloid to those atoms.", "Electrons between the atoms, as in an electride, count as an atom's unless the density has a maximum there."], "structure": {"cell": {"a": 3.86, "c": 8.023}, "sites": [["Ca", "1a", 0, 0, 0], ["Y", "1b", 0, 0, 0.5], ["Ni", "2d", "1/3", "2/3", 0.2601], ["P", "2d", "1/3", "2/3", 0.743]], "relaxed_in": "r²SCAN", "starting_structure": "a calculated one from the Alexandria database"}, "values": {"mean_charges_e": {"Ca": 1.41, "Y": 1.79, "Ni": -0.37, "P": -1.23}, "mean_basin_volumes_Å3": {"Ca": 13.1, "Y": 14.3, "Ni": 15.7, "P": 22.3}}, "ground_state": {"method": "r²SCAN", "program": "our DFT code", "energy_above_hull_meV_per_atom": 0, "magnetic_order": "none"}, "run_times": {"this_property": ["Our DFT code, r²SCAN single point with Bader charges (6 atoms, 882 k-points): 18 s on 4 vCPUs (AMD EPYC)."]}}